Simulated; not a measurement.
{"formula": "KEuGeS4", "space_group": "P2_1", "property": "relaxed structure and ground state", "method": {"name": "r²SCAN", "program": "dft", "in_general": "The crystal is relaxed with density functional theory in a plane-wave PAW code, using r²SCAN, a meta-GGA functional, with spin. DFT starts from a learned potential's guess (PET-MAD or PET-OMat) where that lies near the starting structure, and from the starting structure too where the guess goes far. A few collinear magnetic orders are tried wherever a moment survives, and the relaxation keeps the starting symmetry unless such an order lowers it. All this is at 0 K, for perfectly ordered crystals, without zero-point energy, spin–orbit coupling, a Hubbard U or long-range dispersion forces.", "caveats": ["r²SCAN can make the volume of a compound of divalent Eu 5% too small. It also binds trivalent Eu too weakly, by about 0.6 eV for each Eu atom beyond its usual error, in our test against measurement.", "The ground state's runs didn't search the filling of the open d or f shell, so a state of lower energy, perhaps with a gap, may have been missed."]}, "notes": ["r²SCAN can make the volume of a compound of divalent Eu 5% too small. It also binds trivalent Eu too weakly, by about 0.6 eV for each Eu atom beyond its usual error, in our test against measurement."], "caution": "Some of these results are doubtful; see the notes after them.", "structure": {"cell": {"a": 6.669, "b": 6.751, "c": 8.628, "beta": 107.3}, "sites": [["K", "2a", 0.2354, 0, 0.4356], ["Eu", "2a", 0.2666, 0.9707, 0.9433], ["Ge", "2a", 0.2782, 0.5174, 0.1801], ["S", "2a", 0.0725, 0.5753, 0.9306], ["S", "2a", 0.0807, 0.523, 0.3421], ["S", "2a", 0.4784, 0.2517, 0.7735], ["S", "2a", 0.4722, 0.2464, 0.2065]], "relaxed_in": "r²SCAN", "starting_structure": "a measured one from the Crystallography Open Database", "before_relaxation": {"space_group": "P2_1", "cell": {"a": 6.51, "b": 6.649, "c": 8.603, "beta": 107.8}, "sites": [["K", "2a", 0.2329, 0, 0.4361], ["Eu", "2a", 0.2698, 0.9822, 0.9475], ["Ge", "2a", 0.2792, 0.5165, 0.1792], ["S", "2a", 0.0729, 0.5746, 0.927], ["S", "2a", 0.0792, 0.5187, 0.3411], ["S", "2a", 0.4741, 0.2554, 0.7753], ["S", "2a", 0.4843, 0.2459, 0.2084]]}}, "values": {"volume_Å3_per_atom": 26.49, "density_g_per_cm3": 3.51, "formation_energy_eV_per_atom": -1.3, "cohesive_energy_eV_per_atom": 3.98, "band_gap_eV": 0.0, "magnetic_order": "ferromagnetic", "net_spin_moment_μB_per_formula_unit": 6.0, "largest_atomic_spin_moment_μB": 6.36}, "measured": ["Measured at 167 K: a = 6.510 Å, b = 6.649 Å, c = 8.603 Å and β = 107.80° (Evenson and Dorhout, Inorganic Chemistry, 2001; COD 4319635). The relaxed volume is 4.6% larger. In the measured cell, the relaxed fractional coordinates put every atom within 0.08 Å of its measured place."], "notes_on_the_results": {"notes": ["Relaxed KEuGeS₄: space group P2_1, 14 atoms in the primitive cell, 26.49 Å³ per atom, 3.51 g/cm³", "Neighbours: K has 8 S at 3.25 to 3.70 Å [1 more S at 4.39 Å]. Eu has 7 S at 2.86 to 2.99 Å. Ge has 4 S (1 at 2.19, 1 at 2.21 and 2 at 2.22 Å) [GeS₄ tetrahedron, angles 101 to 115°]. S1 has 1 Ge at 2.22 Å, 2 Eu at 2.87 and 2.95 Å and 1 K at 3.26 Å. S2 has 1 Ge at 2.19 Å, 1 Eu at 2.86 Å and 3 K (1 at 3.25, 1 at 3.40 and 1 at 3.70 Å). S3 and S4 have 1 Ge at 2.21 to 2.22 Å, 2 Eu at 2.89 to 2.99 Å and 2 K at 3.32 to 3.56 Å. The shortest Eu–Ge distance is 3.48 Å and K–Ge 3.89 Å.", "Formation energy: −1.300 eV per atom, from bcc K (space group Im-3m), distorted bcc Eu (space group Cmme, antiferromagnetic in r²SCAN), Ge (space group Fd-3m) and orthorhombic S₈ (space group Fddd).", "A moment of about 6 μB marks Eu as trivalent, or nearly so. The real trivalent ion has no moment in its ground state, since its orbital moment, which is left out here, cancels its spin. r²SCAN also puts its one empty majority-spin 4f level at or just above the Fermi level, which closes any real gap or makes it far too narrow.", "Magnetism: undecided, since the lowest states are too close to rank with confidence. One has opposed spins and no net moment, and the results here are for another, which is ferromagnetic, with a net moment of 6.00 μB per formula unit (μ₀M = 0.377 T). The moments within atomic spheres, whose radii are about 0.4 of each atom's shortest bond and so grow with it, are Eu 6.36, S1 −0.08, S2 −0.06, S3 −0.07, S4 −0.08 μB.", "This is the lowest state found from ten collinear starts. On the structure relaxed from parallel spins, rougher runs with fewer k-points give the states these energies in meV per Eu, by the share of Eu–Eu pairs that are opposed: parallel, 0; none at 4.50 Å, none at 5.20 Å, none at 6.67 Å and all at 8.15 Å, +0.6; half at 4.50 Å, half at 5.20 Å, none at 6.67 Å and half at 8.15 Å, +3.6; half at 4.50 Å, half at 5.20 Å, all at 6.67 Å and half at 8.15 Å, +5.3; all at 4.50 Å, none at 5.20 Å, all at 6.67 Å and none at 8.15 Å, +7.3. With the full k-points, and relaxed only where that promised a gain, the best other state lies 0.6 meV per Eu higher. The list leaves out further states, from +5.5 up.", "Band gap (r²SCAN): none, or under 0.05 eV, as the valence and conduction bands touch or nearly do. The density of states at the Fermi level, averaged over about 0.1 eV, is 0.27 per eV per atom. Its spin polarisation is 97%, in favour of the majority spin. It is a half-metal: the minority spin has a gap of 3.20 eV, with the Fermi level 0.10 eV above the gap's lower edge. But r²SCAN puts europium's filled 4f states too high, which often closes a gap, and makes what is said of the two spins unreliable. The electrons here nearly fill whole bands, so the real crystal may well be a semiconductor."], "on_the_method": {"caveats": ["A moment of about 6 μB marks Eu as trivalent, or nearly so. The real trivalent ion has no moment in its ground state, since its orbital moment, which is left out here, cancels its spin. r²SCAN also puts its one empty majority-spin 4f level at or just above the Fermi level, which closes any real gap or makes it far too narrow.", "The density of states at the Fermi level, averaged over about 0.1 eV, is 0.27 per eV per atom. Its spin polarisation is 97%, in favour of the majority spin. It is a half-metal: the minority spin has a gap of 3.20 eV, with the Fermi level 0.10 eV above the gap's lower edge. But r²SCAN puts europium's filled 4f states too high, which often closes a gap, and makes what is said of the two spins unreliable."]}}, "run_times": {"this_calculation": ["r²SCAN single point (14 atoms, 24 k-points, spin-polarised): 96 s on 4 vCPUs (Intel Xeon).", "r²SCAN single point, 16 runs (spin-polarised): from 24 s (14 atoms, 90 k-points, light settings) to 3.6 min (28 atoms, 120 k-points) on 16 vCPUs, summing to 18 min.", "r²SCAN relaxation (14 atoms, 96 k-points, spin-polarised, 6 steps): 2.5 min on 16 vCPUs (AMD EPYC).", "r²SCAN single point with band energies, 3 runs (14 atoms, 240 k-points, spin-polarised): from 93 s (bands at 39 k-points) to 3.2 min (bands at 25 k-points) on 16 vCPUs, summing to 8.0 min.", "Together these used 7.8 vCPU-hours."]}}